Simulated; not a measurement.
{"series": "Permittivity and gap: rutile TiO₂ with 1 Al for Ti in 8 formula units, made neutral, in the lowest arrangement found, as a (110) film at +2% biaxial strain", "what_changes": "what makes it neutral", "about": "These values are gathered from the members' own records, and the series may have further members that aren't given here. A pair of members is compared in the methods that have both. The methods disagree on it if two put it in opposite orders, each by more than any stated margin, and it's otherwise too close to tell if one is within that margin. Signs are counted likewise. A percentage is null where the mean size is within the margin. Agreement between methods doesn't show that they're right.", "quantities": [{"quantity": "1000 over the static permittivity normal to the film", "methods_and_checks": ["DFT in VASP at 0 K, in small ordered cells, from structures that the learned potential PET-MAD proposed. Each functional has its own relaxations. A ferroelectric cell's permittivity is that of one frozen domain. So a dopant or strain that makes it more polar can lower it here, and yet raise it at room temperature, by bringing the Curie point nearer. No such permittivity has a check against measurements. Of the checks against measurements that bear on such cells, r²SCAN+rVV10 passed 1 and missed 4, as the members' records say. It missed the check of changes with doping and alloying. A doped cell is one arrangement in one shape of cell, either of which can decide the sign of a change. Undoped rutile TiO₂ is much too soft here. Its permittivity in r²SCAN+rVV10 is about 270 along a and 440 along c, against a measured 90 and 167 at room temperature, and 115 and 251 at 4 K (Samara and Peercy). So it probably turns polar too readily with strain or dopants. In PBEsol even the stress-free crystal distorts, by its vibration at (½, ½, ¼), which the real one doesn't."], "members": [{"member": "1 F for O", "note": "By formal charges, its ions' shifts give a polarisation in µC/cm² of 2.2 in r²SCAN+rVV10, 3.2 in PBEsol and 1.6 in the LDA. Its own record lists a doubt.", "r²SCAN+rVV10": 13.8, "PBEsol": 13.1, "LDA": 14.0}, {"member": "1 Ta for Ti", "note": "As the cell repeats, its added Al and Ta atoms form endless rows of sites under 4.7 Å apart. By formal charges, its ions' shifts give a polarisation in µC/cm² of 10.7 in r²SCAN+rVV10, 15.3 in PBEsol and 12.2 in the LDA. Its own record lists a doubt.", "r²SCAN+rVV10": 5.7, "PBEsol": 7.6, "LDA": 4.8}, {"member": "1 interstitial H", "note": "By formal charges, its ions' shifts give a polarisation in µC/cm² of 15.6 in r²SCAN+rVV10, 20.1 in PBEsol and 16.1 in the LDA. Its own record lists a doubt.", "r²SCAN+rVV10": 9.6, "PBEsol": 9.6, "LDA": 12.3}], "agreement": {"margin": 0.4, "all methods": {"on_each_member's_sign": {"agree": 3, "disagree": 0}, "on_each_pair's_order": {"agree": 3, "disagree": 0}}, "PBEsol against r²SCAN+rVV10": {"on_each_member's_sign": {"agree": 3, "disagree": 0}, "on_each_pair's_order": {"agree": 3, "disagree": 0}, "mean_difference": 0.4, "mean_absolute_difference_as_percent_of_the_mean_size": 8.9, "mean_absolute_difference_in_changes_between_members_as_percent_of_their_mean_size": 32.1}, "LDA against r²SCAN+rVV10": {"on_each_member's_sign": {"agree": 3, "disagree": 0}, "on_each_pair's_order": {"agree": 3, "disagree": 0}, "mean_difference": 0.667, "mean_absolute_difference_as_percent_of_the_mean_size": 13.1, "mean_absolute_difference_in_changes_between_members_as_percent_of_their_mean_size": 44.4}}}, {"quantity": "1000 over the mean static permittivity", "methods_and_checks": ["DFT in VASP at 0 K, in small ordered cells, from structures that the learned potential PET-MAD proposed. Each functional has its own relaxations. A ferroelectric cell's permittivity is that of one frozen domain. So a dopant or strain that makes it more polar can lower it here, and yet raise it at room temperature, by bringing the Curie point nearer. No such permittivity has a check against measurements. Of the checks against measurements that bear on such cells, r²SCAN+rVV10 passed 1 and missed 4, as the members' records say. It missed the check of changes with doping and alloying. A doped cell is one arrangement in one shape of cell, either of which can decide the sign of a change. Undoped rutile TiO₂ is much too soft here. Its permittivity in r²SCAN+rVV10 is about 270 along a and 440 along c, against a measured 90 and 167 at room temperature, and 115 and 251 at 4 K (Samara and Peercy). So it probably turns polar too readily with strain or dopants. In PBEsol even the stress-free crystal distorts, by its vibration at (½, ½, ¼), which the real one doesn't."], "members": [{"member": "1 F for O", "note": "By formal charges, its ions' shifts give a polarisation in µC/cm² of 2.2 in r²SCAN+rVV10, 3.2 in PBEsol and 1.6 in the LDA. Its own record lists a doubt.", "r²SCAN+rVV10": 7.3, "PBEsol": 7.7, "LDA": 5.7}, {"member": "1 Ta for Ti", "note": "As the cell repeats, its added Al and Ta atoms form endless rows of sites under 4.7 Å apart. By formal charges, its ions' shifts give a polarisation in µC/cm² of 10.7 in r²SCAN+rVV10, 15.3 in PBEsol and 12.2 in the LDA. Its own record lists a doubt.", "r²SCAN+rVV10": 3.9, "PBEsol": 6.0, "LDA": 4.6}, {"member": "1 interstitial H", "note": "By formal charges, its ions' shifts give a polarisation in µC/cm² of 15.6 in r²SCAN+rVV10, 20.1 in PBEsol and 16.1 in the LDA. Its own record lists a doubt.", "PBEsol": 7.4, "LDA": 6.1}]}, {"quantity": "the permittivity between fields of ±1 MV/cm normal to the film", "methods_and_checks": ["DFT in VASP at 0 K, in small ordered cells, from structures that the learned potential PET-MAD proposed. Each functional has its own relaxations. Of the checks against measurements that bear on such cells, r²SCAN+rVV10 passed none and missed 1, as the members' records say. A doped cell is one arrangement in one shape of cell, either of which can decide the sign of a change."], "members": [{"member": "1 F for O", "note": "Its own record lists a doubt.", "r²SCAN+rVV10": 76.3, "PBEsol": 84.2, "LDA": 71.5}, {"member": "1 Ta for Ti", "note": "As the cell repeats, its added Al and Ta atoms form endless rows of sites under 4.7 Å apart. The field switches it in every functional. Its own record lists a doubt.", "r²SCAN+rVV10": 162.0, "PBEsol": 179.0, "LDA": 153.0}, {"member": "1 interstitial H", "note": "Its own record lists a doubt.", "r²SCAN+rVV10": 91.3, "PBEsol": 94.4, "LDA": 78.7}], "agreement": {"margin": 4.6, "all methods": {"on_each_member's_sign": {"agree": 3, "disagree": 0}, "on_each_pair's_order": {"agree": 3, "disagree": 0}}, "PBEsol against r²SCAN+rVV10": {"on_each_member's_sign": {"agree": 3, "disagree": 0}, "on_each_pair's_order": {"agree": 3, "disagree": 0}, "mean_difference": 9.33, "mean_absolute_difference_as_percent_of_the_mean_size": 8.5, "mean_absolute_difference_in_changes_between_members_as_percent_of_their_mean_size": 16.2}, "LDA against r²SCAN+rVV10": {"on_each_member's_sign": {"agree": 3, "disagree": 0}, "on_each_pair's_order": {"agree": 3, "disagree": 0}, "mean_difference": -8.8, "mean_absolute_difference_as_percent_of_the_mean_size": 8.0, "mean_absolute_difference_in_changes_between_members_as_percent_of_their_mean_size": 9.1}}}, {"quantity": "the gap, in eV", "methods_and_checks": ["DFT in VASP at 0 K, in small ordered cells, from structures that the learned potential PET-MAD proposed. Each functional has its own relaxations, but for the hybrids and any G₀W₀, which are on the r²SCAN+rVV10 structures. Of the checks against measurements that bear on such cells, HSE06 passed 1 and missed none, as the members' records say. A doped cell is one arrangement in one shape of cell, either of which can decide the sign of a change."], "members": [{"member": "1 F for O", "note": "Its own record lists a doubt.", "r²SCAN+rVV10": 2.47, "PBEsol": 2.13, "LDA": 2.07, "HSE06": 3.67, "dielectric-dependent hybrid": 3.5}, {"member": "1 Ta for Ti", "note": "As the cell repeats, its added Al and Ta atoms form endless rows of sites under 4.7 Å apart. Its own record lists a doubt.", "r²SCAN+rVV10": 2.36, "PBEsol": 2.02, "LDA": 1.96, "HSE06": 3.54, "dielectric-dependent hybrid": 3.32}, {"member": "1 interstitial H", "note": "Its own record lists a doubt.", "r²SCAN+rVV10": 2.54, "PBEsol": 2.21, "LDA": 2.17, "HSE06": 3.73, "dielectric-dependent hybrid": 3.53}], "agreement": {"margin": 0.02, "all methods": {"on_each_member's_sign": {"agree": 3, "disagree": 0}, "on_each_pair's_order": {"agree": 3, "disagree": 0}}, "PBEsol against r²SCAN+rVV10": {"on_each_member's_sign": {"agree": 3, "disagree": 0}, "on_each_pair's_order": {"agree": 3, "disagree": 0}, "mean_difference": -0.337, "mean_absolute_difference_as_percent_of_the_mean_size": 13.7, "mean_absolute_difference_in_changes_between_members_as_percent_of_their_mean_size": 5.6}, "LDA against r²SCAN+rVV10": {"on_each_member's_sign": {"agree": 3, "disagree": 0}, "on_each_pair's_order": {"agree": 3, "disagree": 0}, "mean_difference": -0.39, "mean_absolute_difference_as_percent_of_the_mean_size": 15.9, "mean_absolute_difference_in_changes_between_members_as_percent_of_their_mean_size": 16.7}, "HSE06 against r²SCAN+rVV10": {"on_each_member's_sign": {"agree": 3, "disagree": 0}, "on_each_pair's_order": {"agree": 3, "disagree": 0}, "mean_difference": 1.19, "mean_absolute_difference_as_percent_of_the_mean_size": 48.4, "mean_absolute_difference_in_changes_between_members_as_percent_of_their_mean_size": 11.1}, "dielectric-dependent hybrid against r²SCAN+rVV10": {"on_each_member's_sign": {"agree": 3, "disagree": 0}, "on_each_pair's_order": {"agree": 3, "disagree": 0}, "mean_difference": 0.993, "mean_absolute_difference_as_percent_of_the_mean_size": 40.4, "mean_absolute_difference_in_changes_between_members_as_percent_of_their_mean_size": 38.9}}}]}